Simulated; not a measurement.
{"formula": "PbZrSiO5", "space_group": "C2/c", "property": "spin–orbit splittings at the band edges", "method": {"name": "r²SCAN with spin–orbit coupling", "program": "dft", "known_error": "In our tests on 11 semiconductors with no atom heavier than tellurium, r²SCAN's split-off energies were typically 5% under the measured ones (in Carrier and Wei, arXiv:cond-mat/0403409), while its gaps are usually too narrow, and its spin splittings have had only one test against measurement (Sakano et al., arXiv:1205.3005)."}, "notes": ["The bands, and so the gap, were made self-consistent with spin–orbit coupling, with no atom moved.", "The crystal has an inversion, which with time reversal keeps every level twofold, so no band's spins are split.", "Coordinates of k are in the reciprocal axes of the conventional cell.", "The remaining notes are on the crystal's structure and ground state.", "The gap in r²SCAN is typically 20 to 30% too narrow, by our tests.", "With spin–orbit coupling a gap in r²SCAN is usually too narrow, so it needn't be nearer the real one than the gap without."], "structure": {"cell": {"a": 6.938, "b": 9.264, "c": 7.525, "beta": 114.3}, "sites": [["Pb", "4e", 0, 0.3271, 0.25], ["Zr", "4a", 0, 0, 0], ["Si", "4e", 0, 0.6833, 0.25], ["O", "4e", 0, 0.0774, 0.25], ["O", "8f", 0.093, 0.2125, 0.6244], ["O", "8f", 0.1852, 0.4215, 0.9005]], "relaxed_in": "r²SCAN", "starting_structure": "a calculated one from the Alexandria database"}, "values": {"r²SCAN_gap_without_the_coupling_eV": 3.91, "r²SCAN_gap_with_the_coupling_eV": 3.55, "valence_top_at": "Γ", "conduction_bottom_at": "near k = (0.37, 0.27, −0.45)", "valence_spin_splitting_meV": 0, "valence_spin_splitting_coefficient_α_eV_Å": 0, "conduction_spin_splitting_meV": 0, "conduction_spin_splitting_coefficient_α_eV_Å": 0}, "ground_state": {"method": "r²SCAN", "program": "dft", "energy_above_hull_meV_per_atom": 37, "magnetic_order": "none"}, "notes_on_the_results": {"notes": ["Without the coupling, neither edge is a threefold level that lies clear of the other bands, so no split-off energy is given."]}, "run_times": {"this_property": ["r²SCAN+SOC single point with band energies (16 atoms, 45 k-points, with a search for the band edges over many further k-points): 10 s on 16 vCPUs (AMD EPYC)."]}}